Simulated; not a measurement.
{"material": "ZrO2 with Ce on 6.25% of the cation sites, as a (001) film at -1% biaxial strain", "series": ["Fluorite oxides with 2 Ce on cation sites, in a cell of 32 formula units, as a (001) film at -1% strain: the host changes", "ZrO2 with 2 X on cation sites, in a cell of 32 formula units, as a (001) film at -1% strain: the element X changes", "ZrO2 with 2 Ce on cation sites, in a cell of 32 formula units, as a (001) film: the strain changes"], "method": "Plane-wave PAW DFT in our DFT code, with static nuclei, in a neutral periodic cell of 32 formula units, Zr30Ce2O64. Structures were searched with the learned potential PET-MAD, which also proposed the steps, and relaxed on r²SCAN+rVV10's forces at the k-point (¼, ¼, ¼). Values in r²SCAN, PBEsol and LDA are each relaxed again in that functional, on its own lattice, and HSE06's are single points on the r²SCAN+rVV10 structures. Energies, gaps and charges are taken on four k-points that include Γ, after a search for lower electronic states, which also tries spin in the main method, and in the others if the gap is narrow. A gap is between the last filled and the first empty level there, a defect's included. The smooth cutoff is centred at 570 eV, or 510 eV in HSE06. The film is a bulk cell with no surfaces, whose plane is held at this strain from the same composition's stress-free polar phase (positive is tensile). It can stretch and shear out of that plane. The polar phase's long axis is a, its polar and spacer layers alternate along b, and its polar axis is c. Space groups are those of the pure oxides. The starting state was tested for a plateau by relaxing its atoms further, towards 0.001 eV/Å, and then its cell if they moved, and any fall of over 0.5 meV per formula unit was kept. The reversed states and any minimum on a route weren't tested so. The cations are in one fixed quasi-random arrangement. Coordinations are Hoppe's effective ones, with their weighted bond lengths. The dopants' and vacancies' sites aren't searched again in the reversed state, so it can differ in energy. Uniform reversal is a climbing elastic band on which the rows of anions along c are held in step, as is the ions' net shift along a and b. The atoms are otherwise free. A barrier is its top over the starting state. That top wasn't tested for a second unstable direction, so a lower way may lie beside it. The polarisation is half the charge that a reversal moves along c, by Berry phases. Those phases, and the images' and the reversed state's energies, are at (¼, ¼, ¼). The steepest slope is the field along c at which the band's own path would run downhill throughout. Nothing is relaxed in a field, so it only estimates the intrinsic coercive field. Real films switch by nuclei and moving walls, at lower fields. The free path holds no atoms, and its barrier depends on the cell's size. It was searched with PET-MAD, on which its way between the saddles rests. The other methods have only the saddle that is highest in the main one.", "known_errors": ["The checks against measurements give mean differences, for r²SCAN+rVV10 unless another method is named. Our marks were set beforehand. A value's is in brackets, and changes between compositions or stresses have to be within 50% of their size, with 80% going the right way.", "The polarisation by the tetragonal route, against spontaneous ones inferred from Y-doped HfO2 films: 12% off on 3 values (mark 20%). This met our marks.", "That polarisation, against √3 times the remanent one of (111) HfO2 films with Ce, Y or Zr: 2.1 times as large on 5 values (mark 20%); the changes are 46% off; 2 of 2 go the right way. This missed our marks. A remanent value counts only the part of a film that is polar and switches.", "The steepest slope of a uniform reversal's energy against its polarisation, on the route where it's least, against the coercive fields along c of (111) HfO2 films with Ce, Y or Zr: 7.7 times as large on 5 values (mark 50%). This missed our marks. Films switch by nuclei and moving walls.", "Barriers have no measured values. Other dopants weren't checked, nor the effects of vacancies or strain.", "VASP's r²SCAN+rVV10 differs by 4% on 22 barriers (of 74 meV per formula unit on average).", "In undoped crystals, on 24 barriers (of 106 meV per formula unit on average), the differences from the RPA are 5% for r²SCAN+rVV10, 7% for r²SCAN, 5% for PBEsol, 9% for LDA and 12% for HSE06.", "The free path is searched twice, the second time harder, and the lower sound one is kept. ", "Our DFT code warns that the Berry phases' mesh is coarse, but 2×2×4 k-points changed 15 polarisations by 0.3% at most.", "Another quasi-random arrangement of the dopants changed 48 uniform barriers by 11% on average, and 37 meV per formula unit at most."], "starting_state": {"r²SCAN+rVV10": {"a_b_c_A": [5.236, 5.037, 5.145], "angles_deg": [89.7, 90.0, 90.0], "volume_per_cation_site_A3": 33.92, "by_element": {"Ce": {"coordination": 6.7, "bond_A": 2.258, "bader_charge_e": 2.41}, "Zr": {"coordination": 6.8, "bond_A": 2.141, "bader_charge_e": 2.69}, "O": {"coordination": 3.4, "bond_A": 2.145, "bader_charge_e": -1.34}}, "mean_anion_shifts_from_fluorite_A": {"tetragonal_along_a": 0.345, "polar_along_c": 0.286, "antipolar_along_c": 0.282}, "mean_stress_in_the_plane_GPa": -4.6}, "gap_eV": {"r²SCAN+rVV10": 2.42, "HSE06": 4.04}}, "uniform_reversal": {"by the tetragonal structure": {"motion": "The threefold oxygens go back through their fluorite sites, and the same layers end polar.", "barrier_meV_per_formula_unit": {"r²SCAN+rVV10": 34.5, "r²SCAN": 34.0, "PBEsol": 31.7, "HSE06": 32.6}, "polarisation_uC_per_cm2": {"r²SCAN+rVV10": 54.1, "r²SCAN": 52.4, "PBEsol": 54.4, "LDA": 55.5}, "steepest_slope_as_a_field_there_and_back_MV_per_cm": {"r²SCAN+rVV10": [9.1, 8.6], "r²SCAN": [8.8, 8.4], "PBEsol": [8.5, 8.0], "LDA": [8.3, 7.7]}, "reversed_state's_energy_meV_per_formula_unit": {"r²SCAN+rVV10": 2.7, "r²SCAN": 2.7, "PBEsol": 2.5, "LDA": 2.6}, "r²SCAN+rVV10": {"tetragonal_minimum": "yes", "anions'_mean_travel_against_the_cations_A": 0.572, "effective_charge_of_an_anion_over_that_travel_e": -2.0, "images": {"charge_switched_uC_per_cm2": [0.0, 7.2, 14.2, 21.2, 27.4, 40.3, 54.1, 68.0, 81.0, 87.0, 93.9, 101.1, 108.2], "energy_meV_per_formula_unit": [0.0, 6.2, 19.4, 30.2, 33.4, 23.6, 14.5, 24.1, 34.4, 31.6, 21.4, 8.8, 2.7], "largest_force_left_eV_per_A": 0.04}}, "top": {"r²SCAN+rVV10": {"a_b_c_A": [5.236, 5.037, 5.152], "angles_deg": [90.4, 90.0, 90.0], "volume_per_cation_site_A3": 33.97, "by_element": {"Ce": {"coordination": 7.2, "bond_A": 2.274, "bader_charge_e": 2.41}, "Zr": {"coordination": 6.4, "bond_A": 2.134, "bader_charge_e": 2.69}, "O": {"coordination": 3.2, "bond_A": 2.141, "bader_charge_e": -1.34}}, "mean_anion_shifts_from_fluorite_A": {"tetragonal_along_a": 0.292, "polar_along_c": -0.133, "antipolar_along_c": -0.102}, "mean_stress_in_the_plane_GPa": -4.6}, "gap_eV": {"r²SCAN+rVV10": 2.61, "HSE06": 4.19}}}, "with the layers changing roles": {"motion": "The spacer layers turn polar as the polar ones turn into spacers. Halfway is the Pbcn structure, or the tetragonal one where the antipolar shift vanishes.", "barrier_meV_per_formula_unit": {"r²SCAN+rVV10": 33.5, "r²SCAN": 33.2, "PBEsol": 31.0, "HSE06": 31.5}, "polarisation_uC_per_cm2": {"r²SCAN+rVV10": 54.1, "r²SCAN": 52.3, "PBEsol": 54.4, "LDA": 55.5}, "steepest_slope_as_a_field_there_and_back_MV_per_cm": {"r²SCAN+rVV10": [8.8, 8.8], "r²SCAN": [8.6, 8.6], "PBEsol": [8.2, 8.2], "LDA": [7.8, 7.8]}, "reversed_state's_energy_meV_per_formula_unit": {"r²SCAN+rVV10": 0.0, "r²SCAN": 0.0, "PBEsol": 0.0, "LDA": 0.0}, "antipolar_shift_near_halfway_A": {"r²SCAN+rVV10": 0.0, "r²SCAN": 0.0, "PBEsol": 0.0, "LDA": 0.0}, "r²SCAN+rVV10": {"anions'_mean_travel_against_the_cations_A": 0.572, "effective_charge_of_an_anion_over_that_travel_e": -2.0, "images": {"charge_switched_uC_per_cm2": [0.0, 12.0, 27.1, 35.0, 42.2, 49.7, 53.9, 58.6, 65.5, 72.9, 80.6, 95.9, 108.1], "energy_meV_per_formula_unit": [0.0, 15.1, 33.6, 29.7, 22.1, 16.4, 15.6, 16.5, 21.7, 29.4, 33.5, 15.5, 0.0], "largest_force_left_eV_per_A": 0.04}}, "top": {"r²SCAN+rVV10": {"a_b_c_A": [5.236, 5.037, 5.151], "angles_deg": [89.7, 90.1, 90.0], "volume_per_cation_site_A3": 33.96, "by_element": {"Ce": {"coordination": 7.2, "bond_A": 2.275, "bader_charge_e": 2.42}, "Zr": {"coordination": 6.4, "bond_A": 2.134, "bader_charge_e": 2.69}, "O": {"coordination": 3.2, "bond_A": 2.141, "bader_charge_e": -1.34}}, "mean_anion_shifts_from_fluorite_A": {"tetragonal_along_a": 0.292, "polar_along_c": 0.134, "antipolar_along_c": 0.103}, "mean_stress_in_the_plane_GPa": -4.7}, "gap_eV": {"r²SCAN+rVV10": 2.62, "HSE06": 4.19}}}, "across the cation planes": {"motion": "The threefold oxygens go on through a plane of cations, by the Pbcm structure. That moves charge the opposite way to the other two routes.", "barrier_meV_per_formula_unit": {"r²SCAN+rVV10": 127.5, "r²SCAN": 139.4, "PBEsol": 131.3, "LDA": 128.0, "HSE06": 159.2}, "polarisation_uC_per_cm2": {"r²SCAN+rVV10": 67.5, "r²SCAN": 68.6, "PBEsol": 67.8, "LDA": 68.5}, "steepest_slope_as_a_field_there_and_back_MV_per_cm": {"r²SCAN+rVV10": [14.0, 13.9], "r²SCAN": [14.8, 14.8], "PBEsol": [15.4, 15.3], "LDA": [16.3, 17.1]}, "reversed_state's_energy_meV_per_formula_unit": {"r²SCAN+rVV10": -0.1, "r²SCAN": -0.1, "PBEsol": -0.2, "LDA": -0.2}, "r²SCAN+rVV10": {"anions'_mean_travel_against_the_cations_A": 0.714, "effective_charge_of_an_anion_over_that_travel_e": -2.0, "images": {"charge_switched_uC_per_cm2": [0.0, 8.4, 19.2, 32.9, 48.9, 67.2, 85.8, 102.0, 115.8, 126.5, 134.9], "energy_meV_per_formula_unit": [0.0, 7.7, 32.6, 72.7, 111.9, 127.4, 111.8, 72.5, 32.4, 7.5, -0.1], "largest_force_left_eV_per_A": 0.06}}, "top": {"r²SCAN+rVV10": {"a_b_c_A": [5.236, 5.037, 5.053], "volume_per_cation_site_A3": 33.31, "by_element": {"Ce": {"coordination": 6.5, "bond_A": 2.261, "bader_charge_e": 2.4}, "Zr": {"coordination": 6.2, "bond_A": 2.125, "bader_charge_e": 2.67}, "O": {"coordination": 3.1, "bond_A": 2.12, "bader_charge_e": -1.33}}, "mean_anion_shifts_from_fluorite_A": {"tetragonal_along_a": 0.381, "polar_along_c": 0.63, "antipolar_along_c": 0.63}, "mean_stress_in_the_plane_GPa": -2.7}, "gap_eV": {"r²SCAN+rVV10": 2.41, "HSE06": 4.03}}}}, "easiest_uniform_route": {"r²SCAN+rVV10": "with the layers changing roles or by the tetragonal structure (within 2 meV)", "r²SCAN": "with the layers changing roles or by the tetragonal structure (within 2 meV)", "PBEsol": "with the layers changing roles or by the tetragonal structure (within 2 meV)", "HSE06": "with the layers changing roles or by the tetragonal structure (within 2 meV)"}, "lowest_free_path_found": {"search": "PET-MAD relaxed 14 paths, towards 3 reversed states. The one that was kept, by its r²SCAN+rVV10 top, began as the route with the layers changing roles, taken as a moving front. It has 2 high summits in PET-MAD, of which r²SCAN+rVV10 refined 1.", "barrier_meV_per_formula_unit": {"r²SCAN+rVV10": 31.7, "r²SCAN": 31.5, "PBEsol": 29.1, "LDA": 24.0, "HSE06": 30.3}, "r²SCAN+rVV10": {"barrier_eV_per_cell": 1.01, "barrier_over_the_lowest_uniform_one": 0.95, "rows_of_oxygen_at_the_top": {"under a fifth of the way": 8, "on their way": 8, "over four fifths of the way": 0}}, "top": {"r²SCAN+rVV10": {"a_b_c_A": [5.236, 5.037, 5.152], "angles_deg": [89.2, 90.1, 90.0], "volume_per_cation_site_A3": 33.97, "by_element": {"Ce": {"coordination": 7.3, "bond_A": 2.285, "bader_charge_e": 2.42}, "Zr": {"coordination": 6.4, "bond_A": 2.135, "bader_charge_e": 2.69}, "O": {"coordination": 3.3, "bond_A": 2.142, "bader_charge_e": -1.34}}, "mean_anion_shifts_from_fluorite_A": {"tetragonal_along_a": 0.291, "polar_along_c": 0.132, "antipolar_along_c": 0.102}, "mean_stress_in_the_plane_GPa": -4.5}, "gap_eV": {"r²SCAN+rVV10": 2.58, "HSE06": 4.13}}}, "changes": {"from": "ZrO2 with Ce on 6.25% of the cation sites, as a (001) film at 0% biaxial strain", "the barrier to uniform reversal by the tetragonal structure, in meV per formula unit": {"r²SCAN+rVV10": 0.0, "r²SCAN": 0.3, "PBEsol": -1.5, "LDA": -3.0, "HSE06": -1.0, "methods_agree_on_the_sign": "too close to tell"}, "the barrier to uniform reversal with the layers changing roles, in meV per formula unit": {"r²SCAN+rVV10": -0.1, "r²SCAN": 0.4, "PBEsol": -1.4, "LDA": -3.0, "HSE06": -1.1, "methods_agree_on_the_sign": "too close to tell"}, "the barrier to uniform reversal across the cation planes, in meV per formula unit": {"r²SCAN+rVV10": -4.5, "r²SCAN": -6.1, "PBEsol": -6.2, "LDA": -6.2, "HSE06": -7.3, "methods_agree_on_the_sign": "yes"}, "the barrier on the lowest free path found, in meV per formula unit": {"r²SCAN+rVV10": -0.6, "r²SCAN": -0.2, "PBEsol": -2.0, "LDA": -3.6, "HSE06": -1.2, "methods_agree_on_the_sign": "too close to tell"}, "the polarisation that reverses by the tetragonal structure, in μC/cm²": {"r²SCAN+rVV10": 3.2, "r²SCAN": 3.6, "PBEsol": 3.0, "LDA": 2.4, "methods_agree_on_the_sign": "yes"}, "the polarisation that reverses across the cation planes, in μC/cm²": {"r²SCAN+rVV10": -0.8, "r²SCAN": -1.2, "PBEsol": -0.6, "LDA": 0.0, "methods_agree_on_the_sign": "too close to tell"}}, "r²SCAN+rVV10_structure_at_the_top_with_the_layers_changing_roles": {"cell_A": [[10.471, 0.0, 0.0], [0.0, 10.074, 0.0], [-0.009, 0.049, 10.303]], "fractional_positions": {"Ce": "0.0048 0.0005 0.0160; 0.2474 0.5011 0.2645", "Zr": "0.0058 0.0040 0.5092; 0.9919 0.2506 0.2652; 0.9895 0.2463 0.7594; 0.0074 0.5045 0.0084; 0.0050 0.5041 0.5126; 0.9903 0.7426 0.2595; 0.9928 0.7457 0.7574; 0.2472 0.0024 0.2632; 0.2405 0.0059 0.7580; 0.2593 0.2440 0.0059; 0.2571 0.2442 0.5109; 0.2419 0.5037 0.7604; 0.2611 0.7452 0.0092; 0.2574 0.7510 0.5145; 0.5083 0.0042 0.0084; 0.5089 0.0056 0.5091; 0.4935 0.2471 0.2579; 0.4921 0.2456 0.7576; 0.5067 0.5014 0.0089; 0.5080 0.5080 0.5087; 0.4957 0.7517 0.2595; 0.4926 0.7470 0.7605; 0.7429 0.0066 0.2587; 0.7422 0.0030 0.7590; 0.7565 0.2510 0.0106; 0.7554 0.2478 0.5097; 0.7419 0.5043 0.2596; 0.7407 0.5051 0.7581; 0.7563 0.7444 0.0076; 0.7583 0.7482 0.5081", "O": "0.1498 0.1360 0.1409; 0.1037 0.1327 0.3870; 0.1424 0.1347 0.6352; 0.1119 0.1395 0.8818; 0.0858 0.3865 0.1558; 0.1498 0.3829 0.4158; 0.0825 0.3947 0.6651; 0.1671 0.3944 0.9137; 0.1386 0.6387 0.1317; 0.1044 0.6371 0.3918; 0.1451 0.6344 0.6370; 0.1039 0.6325 0.8838; 0.0953 0.8880 0.1729; 0.1673 0.8964 0.4176; 0.0866 0.8905 0.6584; 0.1644 0.8846 0.9031; 0.3976 0.1134 0.1388; 0.3568 0.1235 0.3867; 0.3932 0.1147 0.6362; 0.3569 0.1126 0.8866; 0.3481 0.3575 0.1475; 0.4063 0.3690 0.4028; 0.3332 0.3570 0.6591; 0.4149 0.3586 0.9046; 0.4000 0.6212 0.1351; 0.3630 0.6282 0.3946; 0.3954 0.6139 0.6417; 0.3552 0.6143 0.8887; 0.3395 0.8601 0.1574; 0.4124 0.8704 0.4032; 0.3381 0.8597 0.6613; 0.4154 0.8575 0.9105; 0.6440 0.1366 0.1384; 0.6057 0.1354 0.3879; 0.6438 0.1350 0.6383; 0.6042 0.1358 0.8882; 0.5904 0.3906 0.1564; 0.6579 0.3900 0.4068; 0.5848 0.3907 0.6565; 0.6631 0.3921 0.9071; 0.6457 0.6361 0.1393; 0.6075 0.6364 0.3880; 0.6444 0.6358 0.6372; 0.6050 0.6347 0.8886; 0.5914 0.8920 0.1569; 0.6631 0.8908 0.4059; 0.5868 0.8905 0.6568; 0.6619 0.8905 0.9071; 0.8888 0.1247 0.1458; 0.8536 0.1159 0.3913; 0.8936 0.1170 0.6379; 0.8509 0.1200 0.8855; 0.8375 0.3654 0.1570; 0.9063 0.3631 0.4083; 0.8348 0.3618 0.6574; 0.9150 0.3575 0.9102; 0.8927 0.6176 0.1362; 0.8556 0.6166 0.3870; 0.8932 0.6178 0.6371; 0.8538 0.6116 0.8880; 0.8418 0.8649 0.1537; 0.9141 0.8594 0.4073; 0.8368 0.8625 0.6545; 0.9049 0.8543 0.9002"}}, "run_times": ["tighter r²SCAN+rVV10 relaxations of the phases in our DFT code, 6 runs (96 atoms): 64 to 168 s each on 8 vCPUs (AMD EPYC, Intel Xeon).", "one route's r²SCAN+rVV10 relaxations and elastic bands in our DFT code, with starts and steps from PET-MAD, 3 runs (96 atoms): 799 to 1,582 s each on 8 vCPUs (Intel Xeon).", "a search for paths with PET-MAD, and its r²SCAN+rVV10 saddles in our DFT code, 2 runs (96 atoms): 1,212 to 1,753 s each on 16 vCPUs (AMD EPYC, Intel Xeon).", "r²SCAN+rVV10 single points in our DFT code, with a search for lower electronic states and Bader charges (96 atoms): 2,648 s on 8 vCPUs (Intel Xeon).", "the phases, bands and saddle relaxed again in r²SCAN, in our DFT code, with steps from PET-MAD (96 atoms): 1,717 s on 8 vCPUs (AMD EPYC).", "tighter r²SCAN relaxations of the phases in our DFT code (96 atoms): 365 s on 8 vCPUs (AMD EPYC).", "r²SCAN single points in our DFT code, with a search for lower electronic states (96 atoms): 948 s on 8 vCPUs (Intel Xeon).", "the phases, bands and saddle relaxed again in PBEsol, in our DFT code, with steps from PET-MAD (96 atoms): 1,791 s on 8 vCPUs (AMD EPYC).", "tighter PBEsol relaxations of the phases in our DFT code (96 atoms): 261 s on 8 vCPUs (AMD EPYC).", "PBEsol single points in our DFT code, with a search for lower electronic states (96 atoms): 440 s on 8 vCPUs (AMD EPYC).", "the phases, bands and saddle relaxed again in LDA, in our DFT code, with steps from PET-MAD (96 atoms): 1,865 s on 8 vCPUs (AMD EPYC).", "tighter LDA relaxations of the phases in our DFT code (96 atoms): 420 s on 8 vCPUs (Intel Xeon).", "LDA single points in our DFT code, with a search for lower electronic states (96 atoms): 483 s on 8 vCPUs (Intel Xeon).", "HSE06 single points in our DFT code, with a search for lower electronic states (96 atoms): 87 s on one H100.", "r²SCAN+rVV10 single points in our DFT code, with a search for lower electronic states and Berry phases (96 atoms): 1,586 s on 8 vCPUs (AMD EPYC).", "r²SCAN single points in our DFT code, with a search for lower electronic states and Berry phases (96 atoms): 1,586 s on 8 vCPUs (AMD EPYC).", "PBEsol single points in our DFT code, with a search for lower electronic states and Berry phases (96 atoms): 2,717 s on 8 vCPUs (Intel Xeon).", "LDA single points in our DFT code, with a search for lower electronic states and Berry phases (96 atoms): 1,427 s on 8 vCPUs (Intel Xeon)."]}